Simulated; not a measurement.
{"formula": "Cs5TlPb8", "space_group": "R-3m", "property": "orbital make-up of the electronic states", "method": {"name": "r²SCAN, with Löwdin's projections of the states", "program": "our DFT code", "known_error": "In our tests on 61 crystals, our DFT code and VASP agreed within 0.05 eV on a centre and 1 point on a share nine times in ten, but another choice of orbitals often changes a share by 10 to 60% of itself, and typically moves a centre by 0.1 eV, or by 0.3 for an early metal's d and 0.7 for a metal's p."}, "notes": ["Our DFT code projects the states on free atoms' orbitals, made orthogonal by Löwdin's method, and our own script averages over energy, so counts and shares are approximate.", "A shell's centre is the mean energy of the middle 80% of its filled states, over all its element's atoms, and its marks are the means around their 10% and 90% points. Its count includes its share of the bonds, so a formally empty shell has one too.", "Energies are from the valence-band top, and states are counted down to −17 eV. A shell may have gaps between its marks, so its centre is a mean and needn't be a level. Weight in a distant band can pull a mark far out, and the centre too.", "The shares of the highest filled and the lowest empty state are means over any states that are degenerate with them. Those within 0.3 eV can differ, since a flatter band nearby can outweigh that state.", "The rest of the states lies in shells that aren't named, such as most elements' outer s, or in no orbital, as between the atoms. Most metals' empty p shells aren't projected on, so their neighbours' counts and shares take in part of that weight.", "The empty d shell of Cs isn't projected on, so the other atoms' shares take in part of that weight.", "These states are calculated without spin–orbit coupling, which would split Cs 5p, Pb 6p and Tl 6p, and could mix or swap the make-up of the band edges.", "The remaining notes are on the crystal's structure and ground state.", "The ground state's two gaps alone don't show whether spin–orbit coupling has inverted the bands.", "Without spin–orbit coupling, the gap in r²SCAN of a compound of Pb, Bi or Po can be far wider than the real one, as it is in PbTe and Bi₂Te₃."], "structure": {"cell": {"a": 7.384, "c": 39.935}, "sites": [["Cs", "3a", 0, 0, 0], ["Cs", "6c", 0, 0, 0.1795], ["Cs", "6c", 0, 0, 0.2797], ["Tl", "3b", 0, 0, 0.5], ["Pb", "6c", 0, 0, 0.376], ["Pb", "18h", 0.1487, 0.8513, 0.5648]], "relaxed_in": "r²SCAN", "starting_structure": "a calculated one, made by putting other elements into a structure from the Materials Project or the Crystallography Open Database and relaxing it with the learned potential PET-OMat"}, "values": {"filled_shells": {"Cs 5p": {"electrons_per_atom": 6.0, "centre_eV": -10.03, "lower_mark_eV": -10.5, "upper_mark_eV": -9.7}, "Tl 6s": {"electrons_per_atom": 1.4, "centre_eV": -6.05, "lower_mark_eV": -9.0, "upper_mark_eV": -5.3}, "Tl 6p": {"electrons_per_atom": 1.8, "centre_eV": -3.01, "lower_mark_eV": -9.6, "upper_mark_eV": -1.0}, "Pb 6s": {"electrons_per_atom": 1.7, "centre_eV": -7.95, "lower_mark_eV": -10.6, "upper_mark_eV": -5.0}, "Pb 6p": {"electrons_per_atom": 2.6, "centre_eV": -1.57, "lower_mark_eV": -6.7, "upper_mark_eV": -0.5}}, "shares_within_0.3_eV_of_the_valence_band_top_percent": {"Pb 6p": 91, "Pb 6s": 2, "the rest": 7}, "shares_within_0.3_eV_of_the_conduction_band_bottom_percent": {"Pb 6p": 65, "Tl 6s": 21, "Pb 6s": 3, "the rest": 11}, "shares_of_the_highest_filled_state_percent": {"Pb 6p": 92, "Pb 6s": 2, "the rest": 6}, "shares_of_the_lowest_empty_state_percent": {"Pb 6p": 61, "Tl 6s": 23, "Pb 6s": 2, "the rest": 14}}, "ground_state": {"method": "r²SCAN", "program": "our DFT code", "energy_above_hull_meV_per_atom": 14, "magnetic_order": "none"}, "notes_on_the_results": {"notes": ["The highest energy at which Cs 5p holds most of the states is −9.66 eV, and the next band begins 1.60 eV above that."]}, "run_times": {"this_property": ["Our DFT code, r²SCAN single point with density of states (14 atoms, 5×5×5 k-mesh, 9×9×9 k-mesh for the density of states): 62 s on 16 vCPUs (Intel Xeon)."]}}